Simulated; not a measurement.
{"formula": "Ba2CuFe2F14", "space_group": "P-1", "property": "Bader charges", "method": {"name": "r²SCAN+U (U = 3 eV on Cu and 2.5 eV on Fe), with Bader's analysis of the density", "program": "our DFT code", "known_error": "In our tests on over 100 crystals, our DFT code's and VASP's mean charges of an element differed by 0.01 e in the median, and by about 0.3 e at most, in perchlorates, where our DFT code's match a calculation with all the electrons."}, "notes": ["Sites are numbered by element in the order of the structure's list, and are given only where an element's atoms differ by 0.05 e or more.", "A Bader charge is not an oxidation state: in a salt it's usually smaller, and in an alloy it also counts how the atoms share the space.", "Our own script averages the atoms' charges, and gives any maximum of the density on a bond between two like atoms of a non-metal or metalloid to those atoms.", "The remaining notes are on the crystal's structure and ground state.", "In our tests on five chlorides and bromides, the gap in r²SCAN with a U was up to 1.5 eV too narrow. We have tested no fluoride, whose gap may be several eV too narrow.", "r²SCAN+U can choose the wrong magnetic order, or give one to a crystal that really has none.", "With a U, an order of the d orbitals can distort a crystal far more than it really does."], "caution": "The crystal's structure or ground state is in some doubt; see the notes after the results.", "values": {"mean_charges_e": {"Ba": 1.78, "Cu": 1.65, "Fe": 2.17, "F": -0.68}, "charges_of_unlike_sites_e": {"Cu1": 1.7, "Cu2": 1.6, "Cu3": 1.64, "Fe1": 2.23, "Fe2": 2.12, "Fe3": 2.23, "Fe4": 2.12, "F1": -0.66, "F2": -0.74, "F3": -0.73, "F4": -0.64, "F5": -0.74, "F6": -0.73, "F7": -0.64, "F8": -0.65, "F9": -0.67, "F10": -0.76, "F11": -0.57, "F12": -0.6, "F13": -0.65, "F14": -0.6, "F15": -0.7, "F16": -0.6, "F17": -0.72, "F18": -0.75, "F19": -0.78, "F20": -0.78, "F21": -0.56, "F22": -0.79, "F23": -0.59, "F24": -0.58, "F25": -0.77, "F26": -0.66, "F27": -0.67, "F28": -0.76}, "mean_basin_volumes_Å3": {"Ba": 23.7, "Cu": 7.8, "Fe": 6.9, "F": 14.2}}, "structure": {"cell": {"a": 7.4, "b": 10.542, "c": 15.783, "alpha": 106.75, "beta": 93.82, "gamma": 110.32}, "sites": [["Ba", "2i", 0.016, 0.4032, 0.1194], ["Ba", "2i", 0.2578, 0.8783, 0.3843], ["Ba", "2i", 0.2792, 0.6555, 0.6311], ["Ba", "2i", 0.4264, 0.0668, 0.8755], ["Cu", "1a", 0, 0, 0], ["Cu", "1e", 0.5, 0.5, 0], ["Cu", "2i", 0.2526, 0.2514, 0.4986], ["Fe", "2i", 0.0091, 0.7549, 0.129], ["Fe", "2i", 0.2319, 0.0034, 0.6328], ["Fe", "2i", 0.2627, 0.5076, 0.3754], ["Fe", "2i", 0.4775, 0.26, 0.13], ["F", "2i", 0.0087, 0.8569, 0.5224], ["F", "2i", 0.032, 0.1875, 0.9797], ["F", "2i", 0.0319, 0.3994, 0.2866], ["F", "2i", 0.0548, 0.9292, 0.891], ["F", "2i", 0.0605, 0.6764, 0.2192], ["F", "2i", 0.0695, 0.1025, 0.6579], ["F", "2i", 0.1491, 0.6282, 0.4293], ["F", "2i", 0.1538, 0.4086, 0.448], ["F", "2i", 0.1567, 0.4247, 0.9419], ["F", "2i", 0.1755, 0.8842, 0.7056], ["F", "2i", 0.1851, 0.9239, 0.1935], ["F", "2i", 0.1912, 0.2031, 0.8373], ["F", "2i", 0.1989, 0.7089, 0.076], ["F", "2i", 0.2322, 0.3636, 0.6011], ["F", "2i", 0.272, 0.0728, 0.0431], ["F", "2i", 0.2734, 0.1491, 0.3923], ["F", "2i", 0.2871, 0.3267, 0.1634], ["F", "2i", 0.2955, 0.5866, 0.8002], ["F", "2i", 0.3384, 0.1033, 0.548], ["F", "2i", 0.3595, 0.8265, 0.9385], ["F", "2i", 0.3673, 0.62, 0.3148], ["F", "2i", 0.3693, 0.8843, 0.5708], ["F", "2i", 0.394, 0.3978, 0.3407], ["F", "2i", 0.4199, 0.5576, 0.1002], ["F", "2i", 0.4683, 0.1208, 0.7204], ["F", "2i", 0.4765, 0.3346, 0.0191], ["F", "2i", 0.4903, 0.6305, 0.4875], ["F", "2i", 0.4977, 0.163, 0.2132]], "relaxed_in": "r²SCAN+U (U = 3 eV on Cu and 2.5 eV on Fe)", "starting_structure": "a calculated one from the Materials Project"}, "ground_state": {"method": "r²SCAN+U", "program": "our DFT code", "energy_above_hull_meV_per_atom": 54, "magnetic_order": "ferrimagnetic"}, "notes_on_the_results": {"notes": ["The remaining notes are on the crystal's structure and ground state.", "The crystal's relaxation began in space group C2/c with 38 atoms in the primitive cell, and didn't keep that symmetry.", "Started from a learned potential's guess instead, DFT relaxes the crystal into another form, with space group C2/c and 14.28 Å³ per atom, which is 9 meV per atom lower, and which the energy above the hull doesn't count.", "Its opposed Fe moments are equal, as in an antiferromagnet, and it counts as ferrimagnetic only because no symmetry relates their sites.", "Against the structure on which the magnetic orders were first compared, the lowest one's relaxation shifts atoms by up to 0.34 Å."]}, "run_times": {"this_property": ["Our DFT code, r²SCAN+U single point with Bader charges (76 atoms, 96 k-points, spin-polarised): 26 min on 32 vCPUs (AMD EPYC)."]}}